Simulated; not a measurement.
{"formula": "C10H14CuN2O6Se", "space_group": "P-1", "property": "band gap", "method": {"name": "HSE06, without phonons or spin–orbit coupling", "program": "dft", "known_error": "In our tests on nine magnetic oxides of copper, HSE06's gap was always wider than the measured one, by 1.4 eV on average."}, "notes": ["Excitations within a partly filled d shell can absorb light far below this gap.", "Coordinates of k are in the reciprocal axes of the conventional cell.", "The remaining notes are on the crystal's structure and ground state.", "r²SCAN binds monovalent Cu in oxides too weakly against divalent Cu and the metal, by about 0.1 eV for each Cu atom in our test against measurement. So it makes Cu₂O unstable against CuO and Cu, though the real one is stable.", "r²SCAN+rVV10 can choose the wrong magnetic order, or give one to a crystal that really has none."], "values": {"band_gap_eV": 3.44, "gap_type": "indirect, but nearly direct", "valence_top_at": "zone-boundary point k = (0, 0, 0.5)", "conduction_bottom_at": "zone-boundary point k = (0.5, 0.5, 0.5)", "least_direct_gap_eV": 3.46, "least_direct_gap_at": "zone-boundary point k = (0.5, 0.5, 0.5)", "sizes_of_the_largest_moments_within_atomic_spheres_μB": {"Cu": 0.74}}, "structure": {"cell": {"a": 7.731, "b": 8.586, "c": 10.277, "alpha": 72.36, "beta": 88.59, "gamma": 76.33}, "sites": [["N", "2i", 0.0507, 0.1885, 0.0615], ["N", "2i", 0.2884, 0.9116, 0.1712], ["H", "2i", 0.0383, 0.5882, 0.3246], ["H", "2i", 0.1406, 0.6207, 0.9045], ["H", "2i", 0.1866, 0.1387, 0.7591], ["H", "2i", 0.2054, 0.4627, 0.1548], ["H", "2i", 0.3027, 0.0042, 0.5573], ["H", "2i", 0.3398, 0.2673, 0.3283], ["H", "2i", 0.3323, 0.4525, 0.4813], ["H", "2i", 0.3608, 0.9061, 0.848], ["H", "2i", 0.3819, 0.1562, 0.5564], ["H", "2i", 0.3875, 0.4415, 0.7709], ["H", "2i", 0.4127, 0.7386, 0.3477], ["H", "2i", 0.4469, 0.0995, 0.3127], ["H", "2i", 0.4168, 0.3523, 0.0305], ["H", "2i", 0.5189, 0.3713, 0.4346], ["Cu", "2i", 0.1232, 0.0659, 0.2578], ["C", "2i", 0.0139, 0.6519, 0.2158], ["C", "2i", 0.0719, 0.6665, 0.9838], ["C", "2i", 0.1074, 0.5818, 0.1221], ["C", "2i", 0.1111, 0.1953, 0.8307], ["C", "2i", 0.1413, 0.1188, 0.9711], ["C", "2i", 0.273, 0.9604, 0.0334], ["C", "2i", 0.3767, 0.8661, 0.9585], ["C", "2i", 0.4074, 0.7707, 0.2374], ["C", "2i", 0.4829, 0.3291, 0.8305], ["C", "2i", 0.5006, 0.7199, 0.0279], ["O", "2i", 0.0832, 0.7931, 0.6916], ["O", "2i", 0.1933, 0.927, 0.4463], ["O", "2i", 0.2645, 0.5983, 0.5609], ["O", "2i", 0.3442, 0.1944, 0.2705], ["O", "2i", 0.3629, 0.0491, 0.6158], ["O", "2i", 0.3943, 0.3613, 0.4445], ["Se", "2i", 0.0927, 0.7682, 0.5329]], "relaxed_in": "r²SCAN+rVV10", "starting_structure": "a measured one from the Crystallography Open Database"}, "ground_state": {"method": "r²SCAN+rVV10", "program": "dft", "energy_above_hull_meV_per_atom": 225, "band_gap_eV": 1.89, "magnetic_order": "antiferromagnetic"}, "notes_on_the_results": {"notes": ["The remaining notes are on the crystal's structure and ground state.", "Its volume ends 7% smaller than in the measured structure from which it began. The calculation leaves out thermal and zero-point expansion."]}, "run_times": {"this_property": ["HSE06 single point with band energies (68 atoms, 12 k-points, bands at 7 k-points, spin-polarised): 2.8 min on 32 vCPUs (Intel Xeon)."]}}